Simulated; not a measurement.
{"formula": "TiPtGa", "space_group": "P6_3/mmc", "property": "vacancy", "of": {"defect": "Ga vacancy", "charge": 0}, "method": {"name": "r²SCAN supercell, relaxed in a fixed cell", "program": "dft", "known_error": "In 25 pure metals the vacancy's energy was 0.3 eV from the measured one on average and up to 1.1 eV off; no alloy or metallic compound was checked, and of magnetic compounds only two oxides, whose O vacancies were 0.3 and 0.9 eV too high."}, "notes": ["It is in an antiferromagnetic supercell of 84 atoms that repeats every 11.5 Å.", "In the compound the chemical potential of Ga is at most its element's, and wherever it is lower, the vacancy costs less by as much.", "The values leave out spin–orbit coupling.", "The remaining notes are on the crystal's structure and ground state.", "A real form can lie above another if it is made at high pressure or temperature. DFT can also misrank two forms, as r²SCAN puts rutile above anatase, and hcp Co above bcc."], "caution": "The crystal's structure or ground state is in some doubt; see the notes after the results.", "structure": {"cell": {"a": 4.365, "c": 5.558}, "sites": [["Ti", "2a", 0, 0, 0], ["Pt", "2c", "1/3", "2/3", 0.25], ["Ga", "2d", "1/3", "2/3", 0.75]], "relaxed_in": "r²SCAN", "starting_structure": "a calculated one from the Materials Project"}, "values": {"formation_energy_with_its_atom_put_in_its_element_eV": 2.14, "the_same_with_no_atom_moved_eV": 2.69, "element_as": "α-Ga (space group Cmce)", "change_of_net_moment_muB": 1.7}, "ground_state": {"method": "r²SCAN", "program": "dft", "energy_above_hull_meV_per_atom": 17, "magnetic_order": "antiferromagnetic"}, "notes_on_the_results": {"notes": ["A magnetic order or a slight distortion makes its Ga atoms unlike, and this is the cheapest that was calculated.", "Relaxing moves the nearest atoms: 5 Pt by 0.16 to 0.91 Å inwards; 6 Ti by 0.07 Å outwards. The distances that shorten by 0.4 Å or more, to under 3.6 Å, are 6 Pt–Pt from 3.75 to 3.02 Å.", "A learned potential (PET-OMat) gave DFT its first guesses. It also pushed the atoms around this vacancy to look for other minima, and the lowest that it reached in that way led DFT to the form that counts. Such a search can miss a still lower one. Also relaxed: Ga from its first guess, 0.33 eV higher (its largest move is Ti's 0.13 Å); another Ga, 0.45 eV higher (its largest move is Ti's 0.09 Å). That comparison is only on the relaxation's coarser k-points. The calculation didn't finish for a second starting structure for another Ga, which might be lower.", "The remaining notes are on the crystal's structure and ground state.", "The crystal lies 17 meV per atom above another structure of this formula, one built by analogy with a form of HfPtGa, in space group P-62c.", "DFT often gives a metal weak moments that the real one lacks, so this one's may not be real.", "In its magnetic order, a distortion shifts atoms by up to 0.02 Å, which is averaged out in the structure that is given."]}, "run_times": {"this_property": ["The learned potential PET-OMat, relaxations of a supercell with a vacancy (83 atoms, 2 defect positions): 36 s on 16 vCPUs (Intel Xeon).", "r²SCAN relaxation in a fixed cell, 4 runs (18 k-points, spin-polarised): from 6.3 min to 10 min (both of those: 83 atoms, 5 steps) on 16 vCPUs (Intel Xeon), summing to 35 min.", "r²SCAN relaxation in a fixed cell, with its SCF unconverged, 2 runs (83 atoms, 18 k-points, spin-polarised, 1 step): 3.0 to 3.4 h each on 16 vCPUs.", "r²SCAN relaxation in a fixed cell, out of memory (83 atoms, 18 k-points, spin-polarised): 4 s on 32 vCPUs (Intel Xeon).", "r²SCAN single point, 4 runs (spin-polarised): from 36 s (12 atoms, 126 k-points) to 5.9 min (83 atoms, 18 k-points) on 16 vCPUs (Intel Xeon), summing to 15 min.", "r²SCAN single point (83 atoms, 120 k-points, spin-polarised): 19 min on 32 vCPUs (Intel Xeon).", "Together these used 126 vCPU-hours.", "Its runs, timed or not, include those on the perfect crystal, but not any shared ones behind its element's energy."]}}